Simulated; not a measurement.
{"formula": "Ca2Ru7O18", "space_group": "P-1", "property": "relaxed structure and formation energy", "method": {"name": "r²SCAN", "program": "dft", "known_error": "On oxides and halides in our tests, it missed measured formation enthalpies by 0.07 eV per atom and volumes by 1% on average. Its competing phases and elements may have used any of our builds. Put on one zero, their energies agreed within 0.13 meV per atom in nine of ten, but about one magnetic run in fifty ended in another state."}, "notes": ["A learned potential took the relaxation's first steps, and DFT finished it. No distortion of lower symmetry was looked for, except any that an order of spins or orbitals brings, so the crystal may be unstable against one.", "The hull is built from a list of measured and predicted phases of these elements, in the same method. Most of those were relaxed by a learned potential and then loosely by DFT, which in a few left the potential's cell as it was.", "In our tests the cohesive energies of 22 transition metals missed by 0.4 eV per atom on average, and a compound carries its elements' errors in proportion.", "A label such as Ru1 counts that element's sites, in the structure's order.", "The formation energy is relative to fcc Ca, hcp Ru and O₂ molecules.", "Our list of phases has no other structure of this formula, so none was compared.", "Its gap is called direct or indirect in the zone of the magnetic cell, which is twice as large as the crystal's primitive cell and folds its bands.", "The calculation leaves out spin–orbit coupling, which is strong on Ru, and can change or remove the moments, and with them the order and any gap.", "r²SCAN can choose the wrong magnetic order, or give one to a crystal that really has none."], "caution": "Some of these results are doubtful; see the notes after them.", "structure": {"cell": {"a": 6.553, "b": 6.988, "c": 7.615, "alpha": 92.17, "beta": 95.2, "gamma": 116.11}, "sites": [["Ca", "2i", 0.3226, 0.6753, 0.0679], ["Ru", "1a", 0, 0, 0], ["Ru", "2i", 0.1629, 0.3786, 0.6946], ["Ru", "2i", 0.2111, 0.8834, 0.689], ["Ru", "2i", 0.3837, 0.2826, 0.381], ["O", "2i", 0.0472, 0.2706, 0.9132], ["O", "2i", 0.0884, 0.1298, 0.2467], ["O", "2i", 0.0963, 0.7589, 0.4584], ["O", "2i", 0.1087, 0.6101, 0.7875], ["O", "2i", 0.2742, 0.1658, 0.6024], ["O", "2i", 0.2982, 0.0256, 0.9271], ["O", "2i", 0.319, 0.5164, 0.4814], ["O", "2i", 0.4841, 0.5402, 0.8131], ["O", "2i", 0.4889, 0.0822, 0.3194]], "relaxed_in": "r²SCAN", "before_relaxation": {"source": "a guess, made by putting other elements into another crystal's structure, and relaxing or resizing it with learned potentials", "space_group": "P-1", "cell": {"a": 6.554, "b": 7.005, "c": 7.523, "alpha": 92.66, "beta": 95.81, "gamma": 115.05}, "sites": [["Ca", "2i", 0.3472, 0.6949, 0.0672], ["Ru", "1a", 0, 0, 0], ["Ru", "2i", 0.1646, 0.3788, 0.6985], ["Ru", "2i", 0.2074, 0.8853, 0.687], ["Ru", "2i", 0.3874, 0.2809, 0.3825], ["O", "2i", 0.0673, 0.2679, 0.9157], ["O", "2i", 0.0911, 0.1288, 0.2491], ["O", "2i", 0.0924, 0.7622, 0.4552], ["O", "2i", 0.1141, 0.6127, 0.7873], ["O", "2i", 0.2807, 0.1685, 0.6081], ["O", "2i", 0.2945, 0.0141, 0.9371], ["O", "2i", 0.3178, 0.5119, 0.4883], ["O", "2i", 0.4849, 0.5426, 0.8119], ["O", "2i", 0.4957, 0.0824, 0.3266]]}}, "values": {"formation_energy_eV_per_atom": -1.454, "energy_above_hull_meV_per_atom": 48, "cohesive_energy_eV_per_atom": 5.13, "band_gap_eV": 0.13, "gap_is_direct": false, "least_direct_gap_eV": 0.2, "density_g_per_cm3": 5.75, "volume_Å3_per_atom": 11.51, "magnetic_order": "antiferromagnetic", "kind_of_order_is_decided_in_this_method": true, "net_moment_μB_per_formula_unit": 0.0, "dimensions_of_bonding": 3, "is_polar": false, "nearest_neighbours_Å": {"Ru–O": 1.81, "Ca–O": 2.36}, "neighbours": {"Ca": "9 O at 2.36 to 3.07 Å [1 more O at 3.24 Å]", "Ru1, Ru2 and Ru4": "6 O at 1.81 to 2.05 Å [RuO₆ octahedron, uneven bonds, angles 76 to 104°]", "Ru3": "6 O at 1.86 to 2.03 Å [RuO₆ octahedron, angles 78 to 97°]", "O1": "2 Ru at 1.93 Å (127° apart) and 2 Ca at 2.63 and 2.74 Å", "O2 and O5": "3 Ru at 1.92 to 2.05 Å", "O3": "2 Ru at 1.81 and 1.86 Å (144° apart)", "O4 and O6": "2 Ru at 1.93 to 2.01 Å (103 to 124° apart) and 2 Ca (1 at 2.36 to 2.44 and 1 at 2.77 to 2.99 Å)", "O7": "3 Ru (1 at 1.99, 1 at 2.00 and 1 at 2.04 Å)", "O8": "2 Ru at 1.97 and 2.00 Å (98° apart) and 2 Ca at 2.50 and 2.62 Å", "O9": "2 Ru at 1.88 Å (130° apart) and 1 Ca at 3.07 Å"}, "shortest_distances_of_other_pairs_Å": {"Ru–Ru": 3.0, "Ca–Ru": 3.25, "Ca–Ca": 3.85}, "lowest_mixture_of_other_formulas": [{"formula": "CaRu2O6", "space_group": "Pnma", "share_of_atoms": 0.667, "formation_energy_eV_per_atom": -1.658, "structure_is_by_analogy": true}, {"formula": "RuO2", "space_group": "P4_2/mnm", "share_of_atoms": 0.333, "formation_energy_eV_per_atom": -1.193, "structure_is_from": "the Materials Project"}], "energy_above_that_mixture_meV_per_atom": 48}, "notes_on_the_results": {"notes": ["Through its 9 O, Ca shares faces with 1 Ca and 1 Ru, edges with 2 Ca and 4 Ru, and corners with 7 Ru. Through its 6 O, each Ru shares a face with 0 to 1 Ca, edges with 0 to 2 Ca and 1 to 3 Ru, and corners with 1 to 4 Ca and 4 to 6 Ru (Ru–O–Ru 124 to 144°).", "Against the structure on which the magnetic orders were first compared, the lowest one's relaxation strains the crystal by up to 1.5% and shifts atoms by up to 0.12 Å.", "Without a U, the gap in r²SCAN of a compound with moments on an open d shell can be several times too narrow."]}, "run_times": {"relaxation_and_ground_state": ["The learned potential PET-MAD, first guess at the structure, which DFT may not use (27 atoms): 11 s on 4 vCPUs (Intel Xeon).", "r²SCAN single point, 28 runs (spin-polarised): from 44 s (27 atoms, 48 k-points) to 18 min (54 atoms, 60 k-points, light settings) on 16 vCPUs (AMD EPYC), summing to 2.6 h.", "r²SCAN relaxation (27 atoms, 140 k-points, spin-polarised, 8 steps): 9.2 min on 16 vCPUs (AMD EPYC).", "r²SCAN single point, 33 runs: from 11 s (27 atoms, 120 k-points, light settings) to 2.5 min (54 atoms, 192 k-points, spin-polarised) on 16 vCPUs (AMD EPYC), summing to 23 min.", "r²SCAN relaxation, 6 runs: from 45 s (27 atoms, 140 k-points, 11 steps) to 5.4 min (27 atoms, 140 k-points, spin-polarised, 16 steps) on 16 vCPUs (AMD EPYC), summing to 19 min.", "r²SCAN single point with band energies, 3 runs (54 atoms, 192 k-points, spin-polarised): from 4.2 min (bands at 15 k-points) to 5.8 min (bands at 151 k-points) on 16 vCPUs (AMD EPYC), summing to 16 min.", "Together these used 60 vCPU-hours."]}}